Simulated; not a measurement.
{"formula": "Na4CaGe2Se6", "space_group": "C2", "property": "relaxed structure and formation energy", "method": {"name": "r²SCAN+rVV10", "program": "dft"}, "notes": ["A learned potential took the relaxation's first steps, and DFT finished it. No distortion of lower symmetry was looked for, except any that an order of spins or orbitals brings, so the crystal may be unstable against one.", "The hull is built from a list of measured and predicted phases of these elements, in the same method. Most of those were relaxed by a learned potential and then loosely by DFT, which in a few left the potential's cell as it was.", "A label such as Na1 counts that element's sites, in the structure's order.", "The formation energy is relative to bcc Na, fcc Ca, diamond Ge and trigonal Se.", "Our list of phases has no other structure of this formula, so none was compared.", "The gap in r²SCAN+rVV10 is typically 20 to 30% too narrow, by our tests."], "values": {"formation_energy_eV_per_atom": -1.181, "energy_above_hull_meV_per_atom": 0, "cohesive_energy_eV_per_atom": 3.57, "band_gap_eV": 2.3, "gap_is_direct": false, "least_direct_gap_eV": 2.31, "density_g_per_cm3": 3.86, "volume_Å3_per_atom": 24.84, "magnetic_order": "none", "dimensions_of_bonding": 3, "is_polar": true, "nearest_neighbours_Å": {"Ge–Se": 2.36, "Na–Se": 2.94, "Ca–Se": 2.96}, "neighbours": {"Na1 and Na2": "6 Se at 2.97 to 3.18 Å [NaSe₆ octahedron, angles 83 to 103°]", "Na3": "6 Se (4 at 2.94 and 2 at 3.07 Å) [NaSe₆ octahedron, angles 83 to 100°]", "Na4": "6 Se (2 at 3.00, 2 at 3.04 and 2 at 3.07 Å) [NaSe₆ octahedron, angles 80 to 99°]", "Ca": "6 Se (2 at 2.96, 2 at 2.97 and 2 at 2.98 Å) [CaSe₆ octahedron, angles 82 to 96°]", "Ge": "3 Se (2 at 2.36 and 1 at 2.37 Å) and 1 Ge at 2.42 Å [GeSe₃, with angles of 111 and 113°]", "Se1, Se2 and Se3": "1 Ge at 2.36 to 2.37 Å, 1 Ca at 2.96 to 2.98 Å and 4 Na at 2.94 to 3.18 Å"}, "shortest_distances_of_other_pairs_Å": {"Na–Ge": 3.46, "Ca–Ge": 3.54, "Na–Na": 3.76}, "lowest_mixture_of_other_formulas": [{"formula": "Na4Ge2Se5", "space_group": "P-1", "share_of_atoms": 0.846, "formation_energy_eV_per_atom": -0.953, "structure_is_from": "the Materials Project"}, {"formula": "CaSe", "space_group": "Fm-3m", "share_of_atoms": 0.154, "formation_energy_eV_per_atom": -2.337, "structure_is_from": "the Materials Project"}], "energy_above_that_mixture_meV_per_atom": -15}, "structure": {"cell": {"a": 7.855, "b": 12.188, "c": 7.057, "beta": 107.03}, "sites": [["Na", "2a", 0, 0, 0], ["Na", "2a", 0, 0.3086, 0], ["Na", "2a", 0, 0.6644, 0], ["Na", "2b", 0, 0.8403, 0.5], ["Ca", "2b", 0, 0.482, 0.5], ["Ge", "4c", 0.161, 0.1582, 0.5586], ["Se", "4c", 0.2401, 0.6554, 0.7261], ["Se", "4c", 0.2413, 0.5004, 0.2453], ["Se", "4c", 0.245, 0.3198, 0.75]], "relaxed_in": "r²SCAN+rVV10", "before_relaxation": {"source": "a guess, made by putting other elements into another crystal's structure, and relaxing or resizing it with learned potentials", "space_group": "C2", "cell": {"a": 7.883, "b": 12.256, "c": 7.129, "beta": 107.01}, "sites": [["Na", "2a", 0, 0, 0], ["Na", "2a", 0, 0.3099, 0], ["Na", "2a", 0, 0.6657, 0], ["Na", "2b", 0, 0.8417, 0.5], ["Ca", "2b", 0, 0.483, 0.5], ["Ge", "4c", 0.1609, 0.1595, 0.5579], ["Se", "4c", 0.2401, 0.6562, 0.7242], ["Se", "4c", 0.2409, 0.5027, 0.2469], ["Se", "4c", 0.2444, 0.3209, 0.7474]]}}, "notes_on_the_results": {"notes": ["Through their 6 Se, Na1 and Na2 each share edges with 8 Na and 2 Ca, and corners with 2 Na (Na–Se–Na 171 to 178°), 2 Ca and 6 Ge. Through its 6 Se, Na3 shares edges with 8 Na, 2 Ca and 2 Ge, and corners with 2 Na (Na–Se–Na 178°), 2 Ca and 2 Ge. Through its 6 Se, Na4 shares edges with 6 Na, 3 Ca and 2 Ge, and corners with 6 Na (Na–Se–Na 171 to 178°) and 2 Ge. Through its 6 Se, Ca shares edges with 9 Na and 2 Ge, and corners with 6 Na and 2 Ge. Through its 3 Se, Ge shares edges with 2 Na and 1 Ca, and corners with 8 Na and 1 Ca.", "The relaxed crystal is itself among the listed phases, one built by analogy with a form of Na₄MgGe₂Se₆.", "No moments survive from a start with parallel spins.", "The band gap is indirect, from a point near k = (0.26, 0.06, 0.28) to a point near k = (0.15, 0, 0.39). At their nearest, the two edges' k-points lie 0.12 Å⁻¹ apart. The least direct gap lies at a point near k = (0.21, 0, 0.35). Here k is in the reciprocal axes of the conventional cell."], "on_the_method": {"known_error": "On compounds with a large volume per atom in our tests, it missed measured formation enthalpies by 0.06 eV per atom and volumes by 1.7% on average. Its competing phases and elements may have used any of our builds. Put on one zero, their energies agreed within 0.13 meV per atom in nine of ten, but about one magnetic run in fifty ended in another state."}}, "run_times": {"relaxation_and_ground_state": ["The learned potential PET-MAD, first guess at the structure, which DFT may not use (13 atoms): 21 s on 4 vCPUs (AMD EPYC).", "r²SCAN+rVV10 single point (13 atoms, 30 k-points, spin-polarised): 55 s on 4 vCPUs (Intel Xeon).", "r²SCAN+rVV10 single point (13 atoms, 150 k-points): 10 s on 16 vCPUs (AMD EPYC).", "r²SCAN+rVV10 relaxation (13 atoms, 30 k-points, 6 steps): 12 s on 16 vCPUs (Intel Xeon).", "r²SCAN+rVV10 single point with band energies (13 atoms, 30 k-points, bands at 77 k-points): 21 s on 16 vCPUs (Intel Xeon).", "r²SCAN+rVV10 single point with band energies, 2 runs (13 atoms, 30 k-points): 35 s (bands at 10 k-points) and 40 s (bands at 18 k-points) on 4 vCPUs (Intel Xeon).", "Together these used 22 vCPU-minutes."]}}